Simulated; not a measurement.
{"formula": "Hf", "space_group": "P6_3/mmc", "property": "the elastic constants, and the bulk, shear and Young's moduli, in a hybrid", "method": {"name": "small strains in a hybrid, starting from the crystal as relaxed in PBE0", "program": "dft", "run_in": "PBE0", "as_run": ["The DFT code strained the relaxed crystal in PBE0. Its stresses are corrected for a coarse k-mesh by runs of r²SCAN. r²SCAN has next to no gap there, so that correction is rough. With unscreened exchange a metal's shear constants may be further off."], "in_general": "The crystal is strained slightly along each independent direction, in the hybrid that relaxed it and its own magnetic order. Each cell's atoms are relaxed on a coarse k-mesh, and r²SCAN's change of stress on a fine one corrects for that, except in a magnetic or correlated insulator, or where a strain nearly closes r²SCAN's gap. The moduli are Hill's means at 0 K. The DFT code relaxes the crystal and each strained cell's atoms, and gives the stresses. Our own scripts combine them and fit the constants."}, "caution": "Some of these results are doubtful; see the notes after them.", "values": {"bulk_modulus_in_GPa": 115, "shear_modulus_in_GPa": 79, "Young's_modulus_in_GPa": 193}, "structure": {"cell": {"a": 3.22, "c": 5.078}, "sites": [["Hf", "2c", "1/3", "2/3", 0.25]], "relaxed_in": "PBE0", "starting_structure": "a measured one from the Crystallography Open Database"}, "notes_on_the_results": {"notes": ["The DFT code strained the relaxed crystal in PBE0. Its stresses are corrected for a coarse k-mesh by runs of r²SCAN. r²SCAN has next to no gap there, so that correction is rough. With unscreened exchange a metal's shear constants may be further off.", "Elastic constants in GPa (atoms relaxed under strains of about 2%, x along a and y in the plane of a and b): C₁₁ = 215, C₁₂ = 65.3, C₁₃ = 59.0, C₃₃ = 236, C₄₄ = 79.5.", "A polycrystal, by Hill's mean: bulk modulus 115 GPa, shear modulus 79.0 GPa, Young's modulus 193 GPa, Poisson's ratio 0.22.", "With 1,764 k-points on the coarse mesh in place of 1,152, the bulk and shear moduli are 113 and 77.4 GPa, and single strains' stiffnesses move by up to 6%.", "Held at the hybrid's lattice and not its own, and with its atoms relaxed, r²SCAN gives a bulk modulus of 104 GPa and a shear modulus of 60.4 GPa."], "on_the_method": {"caveats": ["With 1,764 k-points on the coarse mesh in place of 1,152, the bulk and shear moduli are 113 and 77.4 GPa, and single strains' stiffnesses move by up to 6%."]}}, "run_times": {"this_calculation": ["r²SCAN relaxation in a fixed cell for the elastic constants, 5 runs (2 atoms, 10,000 k-points): from 8 s (1 step) to 77 s (3 steps) on 16 vCPUs, summing to 2.8 min.", "PBE0 relaxation in a fixed cell for the elastic constants, 4 runs (2 atoms, 1,152 k-points): from 39 s (1 step) to 21 min (8 steps) on 16 vCPUs, summing to 40 min.", "r²SCAN single point for the elastic constants, 10 runs (2 atoms): from 2 s (1,764 k-points) to 18 s (10,000 k-points) on 4 vCPUs, summing to 85 s.", "r²SCAN single point for the elastic constants, 2 runs (2 atoms, 10,000 k-points): 26 to 30 s each on 16 vCPUs (Intel Xeon).", "PBE0 single point for the elastic constants, 4 runs (2 atoms, 1,764 k-points): 81 s to 7.0 min each on 16 vCPUs, summing to 16 min.", "Together these used 16 vCPU-hours."]}}